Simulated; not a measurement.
{"material": "amorphous SiO₂/largely crystalline HfO₂ with an oxide layer of 75% Na and 25% Ti", "family": "dipole layers between amorphous silica and largely crystalline hafnia", "design": {"dopant": "Ti", "codopant": "Na", "share": 75}, "added_cations_1e14_per_cm2": {"Na": 5.44, "Ti": 1.81}, "method": "Learned potentials made this structure. NEP89 quenched the two films, and PET-MAD relaxed them, and then, with every mass set to 25 u, melted the middle of the stack at 5000 K, held it at 3200 K for 4.5 ps, cooled it to 1400 K in 9 ps and then to 100 K, and relaxed it. r²SCAN at 500 eV (PAW, Γ point, dipole correction) then relaxed it for up to 12 steps, towards 0.12 eV/Å. Atoms tagged 0 stayed where the potentials put them, and those tagged 2 moved as one body. The undoped stacks' and crystalline oxides' values were calculated beforehand in the DFT code, with the same PAW files. A threshold shift is the vacuum step of a blank, which is the same stack with a layer of HfO₂, less this stack's.", "check_against_measurements": "This method missed its check: for six elements, differences between mean shifts were 0.32 V off, where 0.25 was allowed and predicting no change gives 0.44. That supports a large change's direction, and not its size. The other quantities are unchecked. No measured shift was compared for Na. Measured with Ti alone, in other stacks: about +0.25 V for 1 nm of its oxide (Maeng et al., Applied Physics Letters 96, 082905, 2010).", "limits": "There is no silicon channel, gate metal or fixed charge, and the layer was put at the interface by hand. The potentials have no explicit long-range electrostatics. PET-MAD's energies favour large dipoles more than r²SCAN's do, so it probably exaggerates differences between layers. The slab's free faces can set its gap. The melt's height is fixed by an assumed volume for each oxide, which the added thickness mostly repeats.", "note": "This is one small glass. Its step scatters from glass to glass by 0.6 to 1.2 V, depending on the layer, so only the mean of many is a prediction. A state's shares are as the DFT code divides it among the atoms, and another division would give other shares.", "zero_of_the_shifts": "The blank only adds HfO₂ to HfO₂, which should shift nothing, yet its vacuum step lies 0.26 ± 0.05 V from that of the stack with no layer, for an unknown cause. So the zero of these shifts is unsure by about that much, and those from the blank were mostly more negative than the measured ones.", "threshold_shift_of_all_cells_V": {"mean": -1.309, "standard_error": 0.075, "cells": 128, "mean_from_the_stack_with_no_layer": -1.045}, "r2SCAN": {"vacuum_step_hafnia_less_silica_eV": -1.315, "slab_gap_eV": 2.986, "highest_filled_state_shares": {"O": 0.94, "Si": 0.04, "Hf": 0.0, "Na": 0.02, "Ti": 0.0}, "lowest_empty_state_shares": {"O": 0.26, "Si": 0.01, "Hf": 0.13, "Na": 0.01, "Ti": 0.6}, "threshold_shift_V": 0.02, "largest_force_left_eV_per_angstrom": 0.101, "dopants": {"Na": {"effective_coordination_number": 4.25, "oxygen_bond_angstrom": 2.351, "share_of_its_oxygens_on_Si": 0.44, "share_of_its_oxygens_on_Hf": 0.6}, "Ti": {"effective_coordination_number": 4.06, "oxygen_bond_angstrom": 1.841, "share_of_its_oxygens_on_Si": 0.22, "share_of_its_oxygens_on_Hf": 0.78}}, "Si_O_Si_bridges": 42, "oxygens_on_one_Si": 12, "O_O_bonds": 0}, "structure_from_the_learned_potentials": {"cell_angstrom": [10.5, 10.5, 28.0], "elements": "O O Si O O O O Si O O O Si O O O Si O Si Si O O O O O O O Si O Si Si O O O Si O O Si O Si O Si O O O O Si O O Si O Si O O O O Si O O Si O O Si Si O O Si Si O Si Si O O O O Hf O O O O O O O O O Hf Hf O Hf Hf O O Hf O Hf O O O Hf O Hf Hf O O O O O O Hf Hf O O O Hf Hf O O Hf O Hf O O Hf O O O Hf O O O O Hf Hf O Hf O O O Hf O O O O Hf Hf Na Ti Na Na O O O O O Na Na O Na O Ti", "tags": "100010011000011001001011001001101010111110011001111100111000010011110011221211122212221211122112112121212221221112121211222212211112221121112121111111111111111", "positions_angstrom": [[6.495, 9.281, 10.004], [10.329, 9.98, 5.412], [3.38, 1.358, 6.116], [6.757, 5.049, 8.309], [0.776, 9.426, 9.919], [6.169, 8.656, 5.612], [4.841, 9.188, 7.794], [3.776, 8.101, 11.586], [5.013, 4.701, 13.051], [3.032, 5.545, 5.187], [8.821, 7.913, 5.488], [7.364, 7.682, 6.156], [7.902, 3.769, 6.34], [8.389, 8.511, 11.577], [3.012, 2.319, 10.357], [0.332, 0.782, 6.231], [10.494, 8.426, 7.521], [4.064, 2.104, 9.148], [10.331, 9.633, 8.61], [9.469, 2.91, 8.336], [8.985, 5.312, 9.832], [4.723, 3.605, 8.936], [6.14, 4.989, 10.716], [5.031, 0.836, 9.541], [10.488, 4.592, 6.632], [1.016, 7.548, 5.222], [9.77, 3.971, 9.598], [3.54, 8.05, 5.85], [9.413, 3.357, 6.776], [5.467, 5.738, 11.954], [2.012, 10.043, 14.553], [0.295, 0.471, 7.834], [9.418, 2.955, 10.917], [10.304, 8.426, 5.89], [4.219, 6.569, 11.345], [1.853, 0.997, 5.795], [1.37, 9.481, 11.419], [7.256, 8.878, 13.915], [2.854, 1.771, 11.89], [6.601, 6.834, 12.334], [7.923, 2.292, 11.119], [9.912, 2.078, 5.908], [6.963, 6.157, 5.852], [7.085, 2.741, 9.785], [0.815, 4.526, 9.107], [3.625, 4.202, 5.953], [1.872, 6.428, 7.353], [2.344, 0.236, 11.676], [7.948, 9.707, 10.547], [4.013, 8.965, 10.235], [6.193, 4.045, 9.448], [6.963, 2.749, 12.371], [3.558, 1.579, 7.722], [3.666, 2.724, 5.264], [4.359, 1.82, 12.594], [5.092, 9.723, 9.311], [4.432, 8.68, 12.932], [4.324, 0.111, 5.648], [2.386, 6.914, 5.869], [5.187, 4.408, 6.321], [7.48, 7.823, 7.755], [0.726, 9.123, 14.192], [4.714, 9.126, 6.193], [2.556, 3.998, 7.177], [2.149, 8.07, 11.679], [7.826, 7.703, 12.93], [5.766, 2.199, 13.336], [1.753, 2.59, 12.741], [6.7, 4.818, 6.698], [1.29, 4.928, 7.589], [8.871, 6.792, 13.729], [8.871, 9.767, 9.235], [6.357, 5.794, 22.748], [1.107, 8.548, 20.988], [4.792, 4.927, 15.076], [1.099, 5.82, 20.796], [1.046, 7.543, 14.484], [5.381, 9.844, 16.097], [3.551, 7.84, 15.736], [4.611, 8.55, 20.976], [4.609, 0.575, 20.791], [6.357, 0.544, 22.744], [10.198, 4.469, 14.195], [2.854, 5.796, 22.742], [9.86, 9.668, 21.285], [8.105, 1.831, 22.381], [4.839, 4.514, 17.002], [8.106, 7.08, 22.378], [1.085, 8.901, 18.622], [2.813, 9.505, 19.255], [9.93, 9.5, 15.051], [4.607, 1.833, 22.375], [4.606, 3.299, 20.986], [2.203, 0.804, 16.051], [6.651, 1.906, 17.965], [9.857, 8.233, 22.813], [8.231, 4.38, 16.517], [8.156, 0.426, 18.398], [6.355, 8.235, 22.8], [4.842, 5.479, 18.659], [4.607, 7.085, 22.37], [0.46, 5.695, 16.592], [6.355, 2.985, 22.809], [1.161, 2.361, 15.572], [1.103, 3.296, 20.985], [9.854, 5.791, 22.748], [8.113, 8.545, 20.988], [8.392, 0.095, 14.489], [9.852, 4.415, 21.278], [9.853, 2.983, 22.806], [6.124, 6.96, 18.55], [9.814, 4.494, 19.108], [8.036, 7.648, 18.759], [2.853, 4.416, 21.278], [3.916, 1.46, 16.823], [2.86, 8.234, 22.799], [9.218, 5.842, 15.594], [9.86, 0.542, 22.757], [8.098, 3.613, 18.295], [2.803, 4.807, 19.103], [2.854, 2.984, 22.805], [2.86, 9.667, 21.274], [8.112, 0.569, 20.8], [4.608, 5.82, 20.793], [7.887, 0.399, 16.359], [1.105, 1.831, 22.377], [2.861, 0.543, 22.742], [6.36, 4.307, 19.214], [6.428, 0.889, 14.099], [8.465, 7.234, 16.906], [5.811, 1.27, 16.178], [6.357, 4.416, 21.28], [8.103, 3.292, 20.985], [1.104, 7.082, 22.377], [2.856, 5.323, 15.081], [9.254, 2.038, 18.466], [8.104, 5.819, 20.796], [0.896, 5.708, 18.612], [5.861, 6.572, 15.046], [6.884, 9.437, 18.993], [1.102, 0.573, 20.796], [9.633, 9.665, 19.091], [6.363, 9.668, 21.274], [5.214, 8.408, 14.739], [0.854, 1.88, 18.972], [2.112, 6.775, 15.804], [4.739, 8.903, 18.184], [7.186, 6.886, 9.732], [8.003, 0.659, 11.275], [2.019, 7.288, 17.76], [10.178, 7.25, 19.021], [5.472, 2.926, 14.806], [9.453, 1.627, 13.847], [9.302, 6.589, 8.1], [4.6, 2.034, 19.006], [1.121, 10.481, 17.407], [0.372, 6.135, 12.615], [0.278, 9.423, 12.628], [0.34, 2.826, 14.003]]}, "structure_after_r2SCAN": {"cell_angstrom": [10.5, 10.5, 28.0], "elements": "O O Si O O O O Si O O O Si O O O Si O Si Si O O O O O O O Si O Si Si O O O Si O O Si O Si O Si O O O O Si O O Si O Si O O O O Si O O Si O O Si Si O O Si Si O Si Si O O O O Hf O O O O O O O O O Hf Hf O Hf Hf O O Hf O Hf O O O Hf O Hf Hf O O O O O O Hf Hf O O O Hf Hf O O Hf O Hf O O Hf O O O Hf O O O O Hf Hf O Hf O O O Hf O O O O Hf Hf Na Ti Na Na O O O O O Na Na O Na O Ti", "tags": "100010011000011001001011001001101010111110011001111100111000010011110011221211122212221211122112112121212221221112121211222212211112221121112121111111111111111", "positions_angstrom": [[6.468, 9.322, 9.982], [10.329, 9.98, 5.412], [3.38, 1.358, 6.116], [6.757, 5.049, 8.309], [0.796, 9.421, 9.885], [6.169, 8.656, 5.612], [4.841, 9.188, 7.794], [3.734, 8.162, 11.56], [4.948, 4.756, 12.987], [3.032, 5.545, 5.187], [8.821, 7.913, 5.488], [7.364, 7.682, 6.156], [7.902, 3.769, 6.34], [8.361, 8.535, 11.51], [2.942, 2.38, 10.294], [0.332, 0.782, 6.231], [10.494, 8.426, 7.521], [4.041, 2.124, 9.14], [10.331, 9.633, 8.61], [9.469, 2.91, 8.336], [8.986, 5.32, 9.828], [4.723, 3.605, 8.936], [6.108, 5.035, 10.685], [4.997, 0.862, 9.562], [10.488, 4.592, 6.632], [1.016, 7.548, 5.222], [9.768, 3.978, 9.591], [3.54, 8.05, 5.85], [9.413, 3.357, 6.776], [5.415, 5.798, 11.899], [1.893, 10.216, 14.453], [0.295, 0.471, 7.834], [9.412, 2.971, 10.912], [10.304, 8.426, 5.89], [4.16, 6.626, 11.309], [1.853, 0.997, 5.795], [1.347, 9.56, 11.39], [7.196, 8.981, 13.82], [2.789, 1.862, 11.832], [6.546, 6.894, 12.283], [7.91, 2.329, 11.114], [9.912, 2.078, 5.908], [6.963, 6.157, 5.852], [7.083, 2.762, 9.772], [0.81, 4.53, 9.102], [3.625, 4.202, 5.953], [1.872, 6.428, 7.353], [2.319, 0.314, 11.635], [7.922, 9.752, 10.511], [3.963, 9.001, 10.199], [6.184, 4.059, 9.443], [6.932, 2.827, 12.332], [3.558, 1.579, 7.722], [3.666, 2.724, 5.264], [4.287, 1.944, 12.536], [5.062, 9.754, 9.3], [4.413, 8.765, 12.878], [4.324, 0.111, 5.648], [2.386, 6.914, 5.869], [5.187, 4.408, 6.321], [7.48, 7.823, 7.755], [0.619, 9.279, 14.106], [4.714, 9.126, 6.193], [2.556, 3.998, 7.177], [2.112, 8.154, 11.704], [7.76, 7.787, 12.864], [5.696, 2.314, 13.27], [1.688, 2.687, 12.667], [6.7, 4.818, 6.698], [1.29, 4.928, 7.589], [8.812, 6.897, 13.662], [8.869, 9.808, 9.221], [6.238, 6.06, 22.598], [0.988, 8.814, 20.837], [4.703, 5.039, 14.998], [0.98, 6.087, 20.646], [0.968, 7.709, 14.388], [5.404, 9.959, 16.04], [3.47, 8.045, 15.652], [4.492, 8.816, 20.825], [4.49, 0.841, 20.64], [6.238, 0.81, 22.593], [10.118, 4.601, 14.073], [2.736, 6.062, 22.592], [9.741, 9.934, 21.135], [7.986, 2.097, 22.23], [4.697, 4.636, 16.919], [7.987, 7.346, 22.227], [0.975, 9.129, 18.486], [2.694, 9.754, 19.103], [9.816, 9.63, 14.961], [4.488, 2.099, 22.224], [4.487, 3.565, 20.835], [2.091, 0.998, 15.921], [6.549, 2.102, 17.87], [9.738, 8.499, 22.662], [8.123, 4.504, 16.379], [8.075, 0.647, 18.279], [6.236, 8.502, 22.649], [4.717, 5.71, 18.514], [4.488, 7.351, 22.219], [0.382, 5.861, 16.465], [6.236, 3.251, 22.659], [1.047, 2.563, 15.484], [0.984, 3.562, 20.834], [9.735, 6.057, 22.598], [7.994, 8.811, 20.837], [8.295, 0.24, 14.381], [9.733, 4.681, 21.127], [9.734, 3.249, 22.655], [6.0, 7.187, 18.408], [9.673, 4.751, 18.961], [7.913, 7.851, 18.641], [2.734, 4.682, 21.127], [3.83, 1.567, 16.68], [2.741, 8.501, 22.648], [9.139, 5.957, 15.496], [9.741, 0.809, 22.606], [7.977, 3.808, 18.182], [2.68, 5.047, 18.966], [2.735, 3.25, 22.654], [2.741, 9.934, 21.123], [7.993, 0.835, 20.649], [4.489, 6.086, 20.642], [7.843, 0.623, 16.24], [0.986, 2.098, 22.226], [2.742, 0.81, 22.591], [6.244, 4.554, 19.071], [6.313, 0.974, 14.012], [8.368, 7.35, 16.814], [5.74, 1.402, 16.094], [6.238, 4.682, 21.129], [7.984, 3.558, 20.835], [0.985, 7.348, 22.226], [2.786, 5.508, 14.954], [9.159, 2.264, 18.38], [7.985, 6.085, 20.645], [0.772, 5.939, 18.477], [5.774, 6.675, 14.988], [6.778, 9.667, 18.855], [0.983, 0.839, 20.645], [9.536, 9.898, 18.961], [6.244, 9.934, 21.124], [5.179, 8.532, 14.693], [0.776, 2.152, 18.799], [2.043, 6.956, 15.695], [4.627, 9.142, 18.091], [7.197, 6.903, 9.728], [7.971, 0.691, 11.273], [1.898, 7.509, 17.629], [10.067, 7.487, 18.894], [5.43, 3.048, 14.739], [9.371, 1.755, 13.733], [9.297, 6.566, 8.066], [4.46, 2.316, 18.833], [0.99, 10.704, 17.261], [0.325, 6.284, 12.531], [0.196, 9.55, 12.536], [0.25, 2.963, 13.894]]}, "run_times": ["melt and quench of 2 cells with the learned potential PET-MAD, 64 runs (159 atoms): 2,550 to 6,234 s each on 4 vCPUs (AMD EPYC, Intel Xeon).", "r²SCAN relaxation, 128 runs (159 atoms): 99 to 938 s each on 16 vCPUs (AMD EPYC, Intel Xeon).", "HSE06 single point, 4 runs (159 atoms): 542 to 815 s each on 16 vCPUs (AMD EPYC, Intel Xeon)."]}